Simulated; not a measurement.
{"formula": "Li4Zn(NH2)6", "space_group": "C222_1", "property": "Bader charges", "method": {"name": "r²SCAN, with Bader's analysis of the density", "program": "our DFT code", "known_error": "In our tests on over 100 crystals, our DFT code's and VASP's mean charges of an element differed by 0.01 e in the median, and by about 0.3 e at most, in perchlorates, where our DFT code's match a calculation with all the electrons."}, "notes": ["Sites are numbered by element in the order of the structure's list, and are given only where an element's atoms differ by 0.05 e or more.", "A Bader charge is not an oxidation state: in a salt it's usually smaller, and in an alloy it also counts how the atoms share the space.", "Our own script averages the atoms' charges, and gives any maximum of the density on a bond between two like atoms of a non-metal or metalloid to those atoms.", "The remaining notes are on the crystal's structure and ground state.", "The gap in r²SCAN is typically 20 to 30% too narrow, by our tests."], "values": {"mean_charges_e": {"Li": 0.88, "Zn": 1.1, "N": -1.43, "H": 0.33}, "charges_of_unlike_sites_e": {"N1": -1.39, "N2": -1.52, "N3": -1.38}, "mean_basin_volumes_Å3": {"Li": 3.2, "Zn": 12.5, "N": 18.3, "H": 4.4}}, "structure": {"cell": {"a": 4.896, "b": 15.46, "c": 9.91}, "sites": [["Li", "4a", 0.0034, 0, 0], ["Li", "4b", 0, 0.3418, 0.25], ["Li", "4b", 0, 0.8409, 0.25], ["Li", "4b", 0, 0.9978, 0.25], ["Zn", "4b", 0, 0.1699, 0.25], ["N", "8c", 0.2028, 0.0867, 0.3738], ["N", "8c", 0.2387, 0.0812, 0.8683], ["N", "8c", 0.2492, 0.2529, 0.148], ["H", "8c", 0.0745, 0.2814, 0.6365], ["H", "8c", 0.0862, 0.4533, 0.3835], ["H", "8c", 0.0981, 0.4205, 0.8466], ["H", "8c", 0.1783, 0.2584, 0.0518], ["H", "8c", 0.2181, 0.1185, 0.4636], ["H", "8c", 0.2323, 0.1198, 0.9519]], "relaxed_in": "r²SCAN", "starting_structure": "a calculated one from the Materials Project"}, "ground_state": {"method": "r²SCAN", "program": "our DFT code", "energy_above_hull_meV_per_atom": 0, "magnetic_order": "none"}, "run_times": {"this_property": ["Our DFT code, r²SCAN single point with Bader charges (46 atoms, 120 k-points): 14 s on 16 vCPUs (AMD EPYC)."]}}